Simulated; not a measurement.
{"formula": "Cu2SnS3", "space_group": "Cmc2_1", "property": "Mössbauer parameters", "of": {"nucleus": "119Sn"}, "method": {"name": "r²SCAN", "program": "dft", "known_error": "In our tests its isomer shifts missed 27 measured ones by 0.12 mm/s on average, and its splittings were typically a quarter off, and too large for tin(II)."}, "notes": ["The parameters are for atoms at rest. Velocities are for the γ ray of 23.87 keV. The splitting has the sign of eQVzz, for the excited level's tabulated quadrupole moment Q of −132 mb (Stone, IAEA, INDC(NDS)-0833, 2021).", "The isomer shift is against CaSnO₃ or SnO₂, from the density at the nucleus by a straight line that is fitted to the measured shifts of 27 sites. How well it ranks similar crystals hasn't been tested.", "Spin–orbit coupling is left out, which can move the gradients at and beside Sn. In our tests it moved some heavy elements' by next to nothing, and Bi's in Bi₂Se₃ by over half.", "The remaining notes are on the crystal's structure and ground state.", "r²SCAN puts Cu's and Ag's filled d levels too high, so such a compound's gap is typically 0.6 to 1.1 eV too narrow, and can close."], "values": {"sites": {"Sn": {"isomer_shift_mm_per_s": 1.77, "quadrupole_splitting_mm_per_s": 1.03, "Vzz_1e21_V_per_m2": -11.5, "asymmetry": 0.72, "Vzz_axis": "along a"}}}, "structure": {"cell": {"a": 11.439, "b": 6.619, "c": 6.339}, "sites": [["Cu", "8b", 0.1693, 0.1645, 0], ["Sn", "4a", 0, 0.3158, 0.4817], ["S", "4a", 0, 0.3175, 0.8789], ["S", "8b", 0.1766, 0.1564, 0.3612]], "relaxed_in": "r²SCAN", "starting_structure": "a calculated one from the Alexandria database"}, "ground_state": {"method": "r²SCAN", "program": "dft", "energy_above_hull_meV_per_atom": 30, "magnetic_order": "none"}, "notes_on_the_results": {"notes": ["By Löwdin's projections, Sn's valence shell holds 1.28 s and 1.95 p electrons, of which the p orbital along the axis of Vzz holds 0.67 electrons, and the two across it 0.64 each on average. These counts move charge from anions to cations, so they compare only between sites with like neighbours, and to about 0.03 electron. In our tests an imbalance of under 0.2 electron followed the gradient poorly. In a few test crystals an s electron was worth about +3.6 mm/s of shift, and a p electron −0.4.", "The remaining notes are on the crystal's structure and ground state.", "Another structure of this formula, a measured one (COD 7246217) in space group Cc, lies 10 meV per atom below the crystal."]}, "run_times": {"this_property": ["r²SCAN single point with electric field gradients, 2 runs (12 atoms): 16 s (384 k-points) and 26 s (900 k-points) on 16 vCPUs (AMD EPYC).", "r²SCAN single point (12 atoms, 384 k-points): 22 s on 16 vCPUs (AMD EPYC).", "Together these used 17 vCPU-minutes."]}}